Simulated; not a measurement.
{"formula": "Ca3(BO3)As", "space_group": "P6_3/mmc", "property": "Raman spectrum", "method": {"name": "harmonic modes at Γ, from force constants, Born charges and Raman tensors by perturbation theory in r²SCAN, with Placzek's formula for a powder's areas at 532 nm and 300 K, off resonance", "program": "The DFT code, with our own scripts for the modes, their symmetries and their areas", "known_error": "In our tests on 40 insulators, half of 110 measured Raman lines were met within 1.4%, and nine in ten within 7%; the line of largest area was the one that is measured strongest in 8 of 10 crystals (whose spectra we took from memory), and no efficiency was set against a measured one."}, "notes": ["Strongest means of largest area. Widths aren't calculated, and a narrow line may stand taller.", "Only a few kinds of bond are examined in naming a mode's motion, so it may also stretch others.", "The remaining notes are on the crystal's structure and ground state.", "The gap in r²SCAN is typically 20 to 30% too narrow, by our tests."], "caution": "Some of these results are doubtful; see the notes after them.", "structure": {"cell": {"a": 5.072, "c": 12.116}, "sites": [["Ca", "2b", 0, 0, 0.25], ["Ca", "4f", "1/3", "2/3", 0.6057], ["B", "2c", "1/3", "2/3", 0.25], ["As", "2a", 0, 0, 0], ["O", "6h", 0.4891, 0.9782, 0.25]], "relaxed_in": "r²SCAN", "starting_structure": "a calculated one, made by putting other elements into a structure from the Materials Project or the Crystallography Open Database and relaxing it with the learned potential PET-OMat"}, "values": {"lines_allowed_by_symmetry": 9, "strongest_line_cm-1": 282, "strongest_line_percent_of_area": 67, "strongest_line_efficiency_1e-9_per_cm_per_sr": 120, "total_efficiency_1e-9_per_cm_per_sr": 180, "lines": [{"frequency_cm-1": 82, "symmetry": "E2g", "area_percent_of_strongest": 4, "kinetic_energy_and_motion": "Ca 66%, O 28%"}, {"frequency_cm-1": 178, "symmetry": "E1g", "area_percent_of_strongest": 1, "kinetic_energy_and_motion": "Ca 92%"}, {"frequency_cm-1": 203, "symmetry": "E2g", "area_percent_of_strongest": "<1", "kinetic_energy_and_motion": "Ca 81%, O 17%"}, {"frequency_cm-1": 247, "symmetry": "E2g", "area_percent_of_strongest": 13, "kinetic_energy_and_motion": "Ca 53%, O 42%"}, {"frequency_cm-1": 249, "symmetry": "E1g", "area_percent_of_strongest": 5, "kinetic_energy_and_motion": "O 92%; turns BO₃ groups"}, {"frequency_cm-1": 282, "symmetry": "A1g", "area_percent_of_strongest": 100, "kinetic_energy_and_motion": "Ca 100%"}, {"frequency_cm-1": 603, "symmetry": "E2g", "area_percent_of_strongest": 2, "kinetic_energy_and_motion": "O 89%; bends BO₃ groups"}, {"frequency_cm-1": 994, "symmetry": "A1g", "area_percent_of_strongest": 24, "kinetic_energy_and_motion": "O 100%; stretches B–O symmetrically"}, {"frequency_cm-1": 1299, "symmetry": "E2g", "area_percent_of_strongest": "<1", "kinetic_energy_and_motion": "B 75%, O 25%; stretches B–O antisymmetrically"}], "optical_modes_by_where_symmetry_allows_them": {"Raman": "2A1g + 2E1g + 5E2g", "infrared": "4A2u + 5E1u", "neither Raman nor infrared": "A2g + 4B1g + B1u + 3B2u + 3E2u"}, "mean_electronic_permittivity": 4.75}, "ground_state": {"method": "r²SCAN", "program": "dft", "energy_above_hull_meV_per_atom": 0, "magnetic_order": "none"}, "notes_on_the_results": {"notes": ["In the vibration at 282 cm⁻¹, with the largest move of an atom taken as 0.1 Å, the first-order changes of length include 0.00 to +0.07 Å for Ca–O (2.34 to 2.54 Å long, and changing most at 2.34) and −0.04 to 0.00 Å for Ca–As (3.03 to 3.20 Å long, and changing most at 3.20).", "For the three strongest lines, the sites with at least 15% of the kinetic energy are: Ca2 (100%) in the A1g line at 282 cm⁻¹; O (100%) in the A1g line at 994 cm⁻¹; Ca2 (52%) and O (42%) in the E2g line at 247 cm⁻¹. An element's sites are numbered in the structure's order.", "With a least direct gap of only 2.85 eV in r²SCAN, the Raman strengths are rough, and in our test a gap of 1.2 eV gave ZnO the wrong strongest line. They grow fast as a gap narrows, so any error in the gap shows in them, and a laser of 2.33 eV that is near the real gap, or above it, gives other strengths, by resonance.", "A separate calculation of its harmonic spectrum, by frozen waves, found no imaginary mode at its own wavevectors."]}, "run_times": {"this_property": ["r²SCAN DFPT Γ-point phonons, permittivity and Born charges with their ground state (16 atoms, 81 k-points, further k-points of its own for the field's response): 52 s on 16 vCPUs (Intel Xeon).", "r²SCAN DFPT Raman tensors and χ⁽²⁾ with their ground state (16 atoms, 50 k-points, 147-point k-mesh for the density and further k-points of its own for the field's response): 2.2 min on 16 vCPUs (Intel Xeon).", "Together these used 50 vCPU-minutes."]}}